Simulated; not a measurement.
{"fragment": "Ta(CH3O)(NH)", "formula": "TaCH4NO", "face": "ε-TaN(10-11)", "about": "Part of a network of reactions for the thermal atomic layer deposition of TaN on itself. The slab was cut from the crystal at rev-vdW-DF2's lattice (a = 5.210, c = 2.913 Å), and is 9.2 Å thick, with its lowest 58% of atoms held and N outermost. In rev-vdW-DF2 it had the lowest surface energy of 12 endings with the film's own formula, of 4 low-index faces that aren't polar, each in its smallest cell. In rev-vdW-DF2's tests of this slab with Cl, CO and an adatom, a finer k-mesh than the energies' moved an energy of adsorption by up to 0.02 eV (0.7%), a wider cell (where the site was the same) by 0.006 eV (0.3%), and more held layers by 0.03 eV (1.1%), where the percentages are of those energies' mean size. Vibrations are taken on a rigid slab, so by the reduced mass the stretch of a bond to one of its N, other than H's, can be a quarter or more too low. The film is taken to be this form of the crystal, though it may grow in another, or be amorphous.", "method": "Plane-wave PAW DFT. rev-vdW-DF2 made the structures and vibrations, from starts that learned potentials proposed, and r²SCAN+rVV10, optB88-vdW and RPBE are single points on those structures. optB88-vdW is close kin to rev-vdW-DF2, so their agreement shows little, and RPBE has no dispersion, so it binds large fragments too weakly. A star marks what is adsorbed. Each fragment is alone in its cell on a clean face, where a film that grows is crowded and rough. Energies are electronic, with no zero-point energy unless they say so. The slab is Ta48N48, with its lowest 56 atoms held, in a cell of 1.12 nm² by 27.5 Å, with a dipole correction. Its k-mesh is 2×2 shifted for structures and 3×3 shifted for energies, which are extrapolated from a Gaussian smearing of 0.2 eV. Each energy had a search for lower electronic states. rev-vdW-DF2's also tested for a magnet, and the other methods have spin only where it found one. Free molecules and solids were relaxed in rev-vdW-DF2 too, in cells and meshes of their own, and each method has one cutoff for them and the slab. Atoms count as bonded within 1.22 times the sum of their covalent radii plus 0.1 Å, and hollows of different stacking aren't told apart. Wavenumbers are with the slab held still, so by the reduced mass the stretch of a bond to one of its atoms is too low, by up to about half where that atom is much the lighter.", "search": "The learned potential PET-MAD relaxed 112 starts, which were made by docking it at random sites. It then tried 64 changes to the lowest. Another learned potential relaxed 144 more starts. DFT relaxed 5 of the proposed structures.", "known_errors": ["Against 9 binding energies of H, O and small molecules on Ru, Rh and Ir, derived from measurements, the mean absolute error was 0.33 eV (29% of the mean size) in rev-vdW-DF2, 0.49 (43%) in r²SCAN+rVV10, 0.33 (29%) in optB88-vdW and 0.29 (25%) in RPBE. In rev-vdW-DF2, all of them were too strong. RPBE's error is mostly that of NH₃ and two alkanes, which it binds too weakly or not at all. In rev-vdW-DF2, 7 differences between them of over 0.2 eV (0.61 on average) were 25% off, and 100% had the right sign. So rev-vdW-DF2 missed our pass mark (0.2 eV and 25%, with differences under 50% off and 85% right in sign). Trends between faces are barely tested. No measured case had a halogen, a precursor or a large ligand, or was on Mo or a compound.", "In all 26 whole reactions that were checked against tabulated enthalpies (of metal halides, carbonyls and RuO₄), all four methods put the way from the gaseous precursor to the film too far uphill, by a mean 1.6 to 1.9 eV a molecule (47% to 57% of the mean size). Their spread doesn't show this error, and how it's shared among the steps is unknown.", "A random 75 early fragments were searched again, about three times as hard and from another seed. In rev-vdW-DF2 that found a state over 0.1 eV lower (3% of a mean formation energy) in 6 of them, by at most 0.8 eV. The larger ones among them had had about 50 to 65 starts on PET-MAD, where later ones have 112."], "formation_energy_eV": {"reaction": "Ta(solid) + CH4(g) + H2O(g) + NH3(g) → Ta(CH3O)(NH)* + 2.5 H2(g)", "rev-vdW-DF2": -1.9, "r²SCAN+rVV10": -1.96, "optB88-vdW": -2.16, "RPBE": -1.04, "range": "1.12 eV, 63% of their mean size (0.26 eV without RPBE)", "signs": "agree"}, "in_rev-vdW-DF2": {"bonded": "Ta to 1 N and 4 Ta; N to 2 Ta", "bonds_to_the_slab_Å": {"Ta1–N(s)": [2.08], "Ta1–Ta(s)": [2.79, 2.86, 3.23, 3.29], "N7–Ta(s)": [2.16, 2.32]}, "own_bonds_Å": {"C2–H3": 1.1, "C2–H4": 1.1, "C2–H5": 1.1, "Ta1–O6": 1.89, "C2–O6": 1.41, "Ta1–N7": 2.03, "N7–H8": 1.03}, "bader_charge_e": -0.18, "bader_charges_e": {"Ta1": 1.48, "C2": 0.53, "H3": 0.02, "H4": 0.02, "H5": 0.02, "O6": -1.15, "N7": -1.47, "H8": 0.38}, "work_function_eV": {"clean": 4.28, "with_it": 3.75}, "d_band_centre_of_the_bonded_atoms_when_clean_eV": 0.9, "largest_move_of_a_slab_atom_Å": 0.21, "wavenumbers_cm-1": "16 36 51 103 106 143 166 206 281 460 504 573 733 792 1112 1134 1137 1424 1438 1442 2917 2986 2992 3344", "poses_and_their_eV_above_it_on_the_structures_mesh": [["Ta to 1 N and 4 Ta; N to 2 Ta", 0.0], ["Ta to 2 N and 4 Ta; N to 1 Ta", 0.01]], "structure_Å": "Ta1 0.00 0.00 1.29; C2 1.33 -1.08 4.03; H3 2.15 -1.64 3.56; H4 0.68 -1.78 4.58; H5 1.75 -0.35 4.74; O6 0.58 -0.41 3.04; N7 -1.37 1.45 0.93; H8 -2.06 1.83 1.60; Ta(s) 0.93 0.32 -1.32; Ta(s) -2.50 0.30 -0.74; Ta(s) -0.38 2.76 -0.46; Ta(s) -0.47 -2.18 -0.50; N(s) 1.29 -1.18 0.16"}, "run_times": ["a search for a fragment's poses with the learned potential PET-MAD (104 atoms): 665 s on 16 vCPUs (Intel Xeon).", "relaxations with a learned potential, and not DFT (104 atoms): 37 s on one shared H100.", "rev-vdW-DF2 relaxation of a slab, 6 runs (96 to 104 atoms): 72 to 1,288 s each on 16 vCPUs (AMD EPYC, Intel Xeon).", "rev-vdW-DF2 single point on a slab, with a search for lower electronic states, 4 runs (96 to 104 atoms): 88 to 1,012 s each on 16 vCPUs (AMD EPYC, Intel Xeon).", "r²SCAN+rVV10 single point on a slab, with a search for lower electronic states, 2 runs (96 to 104 atoms): 280 to 449 s each on 16 vCPUs (AMD EPYC, Intel Xeon).", "optB88-vdW single point on a slab, with a search for lower electronic states, 2 runs (96 to 104 atoms): 127 to 282 s each on 16 vCPUs (Intel Xeon).", "RPBE single point on a slab, with a search for lower electronic states, 2 runs (96 to 104 atoms): 103 to 112 s each on 16 vCPUs (AMD EPYC, Intel Xeon).", "rev-vdW-DF2 force constants of an adsorbate by finite differences in the DFT code, 2 runs (104 atoms): 873 to 2,338 s each on 16 vCPUs (AMD EPYC, Intel Xeon)."]}